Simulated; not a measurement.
{"formula": "VO3H", "space_group": "P2_1/m", "property": "refractive index and optical absorption", "method": {"name": "r²SCAN+rVV10 by independent particles, moved to HSE06's gap, without excitons, local fields, phonons or spin–orbit coupling", "program": "dft", "known_error": "In our tests on 54 crystals with direct gaps over 1.2 eV, it missed the refractive index measured below the gap by 3% on average, while Abbe numbers were about a quarter too high, and absorption near the edge was often only half the measured."}, "notes": ["Local fields would lower the index and the absorption most for light polarised perpendicular to its layers. In our tests on four layered semiconductors, that index less the one within the layers was 0.2 to 0.6 too high, so a large birefringence may be half the real one, and a small one many times too small or of the wrong sign.", "The onsets share the error of HSE06's gap. In our tests on 25 oxides of early transition metals to which it gave 2 to 4 eV, HSE06 missed the measured gap, mostly an edge of absorption, by 0.4 eV on average, and was usually too wide.", "Coordinates of k are in the reciprocal axes of the conventional cell.", "The remaining notes are on the crystal's structure and ground state.", "In our tests on thirteen oxides of pentavalent V, the gap in r²SCAN was from 13% narrower than the measured one to 30% wider, and more often wider."], "caution": "The crystal's structure or ground state is in some doubt; see the notes after the results.", "structure": {"cell": {"a": 4.9, "b": 8.516, "c": 8.118, "beta": 113.31}, "sites": [["V", "2e", 0.1327, 0.25, 0.0741], ["V", "4f", 0.2801, 0.5537, 0.8103], ["O", "2e", 0.6293, 0.25, 0.2637], ["O", "2e", 0.628, 0.25, 0.57], ["O", "2e", 0.7997, 0.25, 0.9305], ["O", "4f", 0.086, 0.1017, 0.2381], ["O", "4f", 0.3193, 0.0901, 1.001], ["O", "4f", 0.2924, 0.0555, 0.6535], ["H", "2e", 0.6246, 0.25, 0.4409], ["H", "4f", 0.5186, 0.1581, 0.5908]], "relaxed_in": "r²SCAN+rVV10", "starting_structure": "a calculated one from the Alexandria database"}, "values": {"refractive_index_at_long_wavelengths": 2.17, "electronic_permittivity": 4.69, "refractive_index_at_589_nm": 2.26, "refractive_index_at_589_nm_by_polarisation": {"at 42° from c": 2.12, "along b": 2.26, "at 19° from a": 2.39}, "birefringence_at_long_wavelengths": 0.218, "birefringence_at_589_nm": 0.272, "abbe_number": 16, "onset_of_direct_absorption_at_1_per_μm_eV": 3.61, "onset_above_band_gap_eV": 0.16, "onset_of_direct_absorption_at_10_per_μm_eV": 3.75, "direct_absorption_at_589_nm_per_μm": 0, "efficiency_of_an_ideal_solar_cell_0.5_μm_thick_by_direct_absorption_percent": 0.8}, "ground_state": {"method": "r²SCAN+rVV10", "program": "dft", "energy_above_hull_meV_per_atom": 19, "magnetic_order": "none"}, "notes_on_the_results": {"notes": ["Every transition is moved up by 1.17 eV, which makes the least direct gap 3.61 eV, as in HSE06. The band gap in HSE06 is 3.45 eV, and without phonons nothing is absorbed between the two.", "The transition across r²SCAN+rVV10's least direct gap, at a point near k = (0.35, 0, −0.08), is weak: its Kane energy 2|p|²/m is 0.10 eV, as a mean over polarisations. The first transition at that point whose mean Kane energy is 1 eV or more lies 2.52 eV higher.", "Some polarisation reaches 1 per μm at 3.61 eV, and at 4.08 eV all of them do, a spread of 0.47 eV. The first polarisation lies along b and the last at 49° from c, 90° apart.", "Up to 11 eV, the mean ε₂, smoothed by 0.1 eV, has peaks of 6.4 at 6.3 eV, 5.4 at 7.5 eV and 6.5 at 8.3 eV.", "The remaining notes are on the crystal's structure and ground state.", "The crystal's relaxation moved far from the starting structure."]}, "run_times": {"this_property": ["HSE06 single point with band energies (30 atoms, 36 k-points, bands at 9 k-points): 35 s on 16 vCPUs (Intel Xeon).", "r²SCAN+rVV10 single point with independent-particle optics (30 atoms, 60 k-points, 201 bands, k·p interpolation between the k-points): 29 s on 16 vCPUs (Intel Xeon).", "r²SCAN+rVV10 single point with independent-particle optics (30 atoms, 60 k-points, 1 k-point for the optics, 70 empty bands): 17 s on 16 vCPUs (Intel Xeon).", "Together these used 22 vCPU-minutes."]}}